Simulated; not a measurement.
{"title": "A matched pair for the selective deposition of Ru: Ru(EtCp)₂, with butanal as the inhibitor, on Mo(110) and on SiOCH", "precursor": "Ru(EtCp)₂ [bis(ethylcyclopentadienyl)ruthenium]", "inhibitor": "butanal", "co-reactant": "H₂ [hydrogen]", "series": ["Selective deposition: Ru(EtCp)₂ [bis(ethylcyclopentadienyl)ruthenium], after butanal, on two surfaces. The first is each member in turn, and the second is methylated amorphous SiO₂ (a model of SiOCH), with 2.8 Si–CH₃ and 1.4 OH per nm²", "Selective deposition: Ru(EtCp)₂ [bis(ethylcyclopentadienyl)ruthenium], after each inhibitor, on two surfaces. The first is bare Mo(110), and the second is methylated amorphous SiO₂ (a model of SiOCH), with 2.8 Si–CH₃ and 1.4 OH per nm²"], "method": "Plane-wave PAW DFT, on periodic slabs. Learned potentials quenched any glass and proposed the poses and paths, and r²SCAN+rVV10 refined the lowest, so it gives the structures, bond lengths and charges. The other functionals' energies are single points on those structures, with hybrids only where the slab has a gap. A lower pose or path may exist, and only a few sorts of first reaction were searched. On a layer those were up to three sorts at what is left of the surface, and one attack on the inhibitor.", "known_errors": "Such calculations failed our test of whether they predict a measured selectivity. A kinetic rule, which we fixed beforehand, turned their energies into a call of growth on one surface, on the other, or with no selectivity. It was right for 22 of 50 published cases (44%), where always saying “no selectivity” is right for 25. Of the 25 selective cases it got 6 and had 3 backwards, and it called 9 of the other 25 selective. Where all the functionals agreed it was right for 19 of 38. On 24 further cases it got 11, as does that same guess. This tests the slabs, the energies and that rule together, and says nothing of any one energy's accuracy. The simpler comparisons of rates that are given here weren't tested themselves, and neither they nor the methods' agreement should be read as a forecast of whether or where a film grows. Each surface is one small, ideal patch, which is taken to stay as it is. A rate is that of the most reactive site that was found, however scarce, so a face with few such sites can seem as reactive as one with many. Steps, grain boundaries, dirt, later reactions, the precursor's decomposition in the gas and the growth of nuclei are left out, so a ratio of first steps' rates isn't a film's selectivity. This method's transition states missed our check against measurements: r²SCAN+rVV10 put 18 of 19, mostly of small molecules on silicon and metals, lower against the gas than experiments do, and was off by 0.38 eV on average (76% of their mean size, or 3.7 decades in a rate at 250 °C), and rev-vdW-DF2 by 0.30 eV (59%). A second check judged r²SCAN+rVV10's mean errors by pass marks that we fixed beforehand. Its measurements are mostly of small molecules, and its desorptions mostly of weakly bound ones, near 200 K. The 55 free-energy barriers to desorption from metals were 22% off, mostly too high, which passes, but is no better than guessing one value for all (rev-vdW-DF2 was 30% off, mostly too low, and misses). Without Au and Ag r²SCAN+rVV10's error is 32%, which would miss. The 31 on bare oxides and graphite were 18% off, which passes (rev-vdW-DF2 was 29% off, and misses). The 20 prefactors of desorption were 1.5 decades off, mostly too high, which only just passes, but is no better than guessing one value for all. The 16 free-energy barriers to a first reaction on metals were 26% off, mostly too low, which misses (rev-vdW-DF2 was 26% off, mostly too low, and misses). The 14 free-energy barriers to a layer's decomposition on metals were 51% off, mostly too high, which misses, and is no better than guessing one value for all (rev-vdW-DF2 was 50% off, and misses). The worst was four times too high, in a perfect layer that left its fragments no free site, and 3 more layers gave no value. The 10 chances that a precursor reacts at a collision were 4.2 decades off, too high in 8, which misses, and is no better than guessing one value for all (rev-vdW-DF2 was 4.0 decades off, too high in 8, and misses). About half of those references are our estimates from the dose that saturates a face, whereas the calculation is for its best site. The 12 chances that H₂ or CH₄ reacts at a collision with a metal were 1.6 decades off, too high in 12, which passes (rev-vdW-DF2 was 1.0 decades off, too high in 10, and passes). The 43 full layers' densities were 27% off, which misses. On metals the outcome was right for 42 of 43 molecules that react on heating, and 18 of 27 that leave whole, which misses. Another 5 of its slowest cases hadn't ended. No rate was checked for a precursor of Mo, Ru or Hf, on a native oxide, or for any precursor on a layer. The SiOCH slab may not be in its lowest form. ", "definitions": "Energies are electronic ones, in eV, with no zero-point term. A binding energy, a top and a reaction energy count from the surface and the molecule apart, and are negative where they lie lower. A reaction's top is its highest saddle, or what stands in for one, and its products may lie higher still. Its barrier is that top above the whole molecule's bound state, as it's given. No barrier was searched between that state and the gas or a path's start, so the desorption barrier is taken as the binding's size. A reaction's values are those of the site where its path was followed, and its product may lie lower at another. A table of the fastest reaction's rates takes each method's own fastest at each temperature. But on a layer each reaction's way in from the gas was followed too, and gives the top where it's the harder step. A layer's loss counts from the intact layer, with any co-reactant apart. It's that of one of the better-held molecules, so a weaker one may go sooner, and the last ones later. A method that has no value for it is given r²SCAN+rVV10's in the fates. Those and the uptakes are a freshly dosed layer's, before any co-reactant. A star marks what is bound to the surface, and ·H a molecule or ligand that has taken up a hydrogen.", "rates": {"about": "Rates are by transition-state theory, from each named method's energies on r²SCAN+rVV10's structures, with a value for each temperature. The spread is the range of the methods' logarithms. rev-vdW-DF2 and optB88-vdW are close kin, so their agreement shows little. Gases are ideal, with their translation, rigid rotation, symmetry number and spin. Calculated vibrations are r²SCAN+rVV10's harmonic ones, of the whole molecule and of the surface's light atoms that it engages. A small imaginary one counts as real, and any under 50 cm⁻¹ is raised to that. Estimated vibrations come from a rule of ours, which turns a gas's rigid motions into soft vibrations and is fitted to calculated ones, so their prefactors are only typical ones. On 919 calculated states, most of them outside that fit, it misses the free energy's thermal part by 12% on average (about 13-fold in a rate at 280 °C), and by far more with bulky ligands, so it's shifted to match a like calculated state where there is one. For a bulky precursor that is bonded or reacting on an insulator's layer, that shift instead comes from fits of ours to how tightly its structure is held, made on about 4,000 calculated states. With each face left out in turn, they miss those states' thermal part by 5% on average (about threefold in a rate at 250 °C). They're less sure in the most crowded states, and at a top that is no saddle. On a conductor's layer the same fits are used, and are less sure, since they were made on insulators. They're corrected there by half of their mean miss on the clean face, for that precursor or else for others. Every site is taken to cover 0.2 nm², to match the calculated one, to ignore its neighbours and to trap each molecule that strikes it while it's empty. Desorption follows from that by detailed balance. “At once” marks a constant over kT/h, about 10¹³ s⁻¹, where this theory fails and no spread is given. A reaction's rate is how fast an unreacted site is converted for good, if that were its only reaction. A product can fall back until its by-product leaves, or until a further step uses it up, which is assumed to take a second. Only the time that a site spends unreacted is counted, so a rate can exceed that step's. A layer's group that leaves as a molecule counts as lost only once it's in the gas. An H atom that splits off an arriving molecule on a metal is assumed not to return. The rate includes the wait for a molecule, so it can't exceed the collisions, and methods that all reach that limit may still differ on the barrier. Tunnelling, other conformers and a weakly bound molecule's free gliding are left out, so the spread isn't the whole error. These are single steps on an ideal face, and not rates of growth.", "celsius": [150, 250, 350], "pressures_Pa": {"precursor": 10, "inhibitor": 100, "co-reactant": 100}}, "surfaces": {"Mo(110)": {"is": "bare Mo(110)", "work_function_eV": {"r²SCAN+rVV10": 4.74}}, "SiOCH": {"is": "methylated amorphous SiO₂ (a model of SiOCH), with 2.8 Si–CH₃ and 1.4 OH per nm²", "note": "This is one patch of 1.5 nm² of one glass, whose sites differ from each other and from other patches'. It has strained small rings, and hollows about 5 Å deep. Its methyls are all on top, where a real low-k film also has them inside, and often pores.", "slab's_band_edges_from_the_vacuum_eV": {"r²SCAN+rVV10": {"highest_filled": -7.73, "lowest_empty": -1.43}, "HSE06-D3(BJ)": {"highest_filled": -8.57, "lowest_empty": -1.24}}}}, "precursor_on_the_clean_surfaces": {"SiOCH": {"cell": "1.45 nm², 109 atoms before the gas, 1×1 k-points and 540 eV", "whole_molecule": {"held_by": "no bond or hydrogen bond, going by distances", "shortest_distances_Å": {"its C to the face's H": 2.1}, "bader_charge_of_the_bound_molecule_e": 0.03, "binding_energy_eV": {"r²SCAN+rVV10": -0.84, "rev-vdW-DF2": -0.77, "optB88-vdW": -1.1, "HSE06-D3(BJ)": -0.97, "ωB97M-V": -0.9, "spread": "0.33 eV (39%)"}, "vibrations": "calculated", "desorption": {"log10_prefactor_per_second_at_250_C": 17.3, "log10_rate_constant_per_second": {"r²SCAN+rVV10": [8.6, 10.3, 11.4], "rev-vdW-DF2": [9.3, 10.9, 11.9], "optB88-vdW": [5.5, 7.8, 9.3], "HSE06-D3(BJ)": [7.0, 9.0, 10.3], "ωB97M-V": [7.8, 9.6, 10.8], "spread": [3.8, 3.1, 2.6]}}}, "fastest_reaction_by_r²SCAN+rVV10_at_250_C": {"equation": "O–H* + Ru(EtCp)₂ → O–Ru(EtCp)* + EtCpH", "doubts": ["Some of these results are doubtful; see the notes after them."], "sort": "exchange of its EtCp with the face's O–H", "lengths_at_its_top_Å": {"O–H, parting": 1.24, "H–C, forming": 1.35, "Ru–O, forming": 2.17}, "reaction_energy_with_the_by_product_in_the_gas_eV": {"r²SCAN+rVV10": 1.98, "rev-vdW-DF2": 1.89, "optB88-vdW": 1.57, "HSE06-D3(BJ)": 1.96, "ωB97M-V": 2.02, "spread": "0.45 eV (23%)"}, "desorption_barrier_of_the_by_product_eV": {"r²SCAN+rVV10": 1.73, "rev-vdW-DF2": 1.62, "optB88-vdW": 1.71, "HSE06-D3(BJ)": 1.57, "ωB97M-V": 1.57, "spread": "0.16 eV (9%)"}, "vibrations": "calculated", "log10_prefactor_per_second_at_250_C": 12.2, "notes_on_the_results": {"doubts": ["A stretch of its way has no located saddle, and a higher one may lie there."]}}, "log10_rate_of_the_fastest_reaction_per_site_per_second": {"r²SCAN+rVV10": [-18.6, -14.5, -11.5], "rev-vdW-DF2": [-17.8, -13.6, -10.9], "optB88-vdW": [-13.9, -10.6, -8.3], "HSE06-D3(BJ)": [-18.7, -14.3, -11.4], "ωB97M-V": [-19.5, -15.1, -12.5], "spread": [5.6, 4.5, 4.2]}}}, "inhibitor_on_the_clean_surfaces": {"Mo(110)": {"cell": "1.12 nm², 64 atoms before the gas, 3×3 k-points and 540 eV", "whole_molecule": {"held_by": "2 bonds between its O and the face's Mo and 4 bonds between its C and the face's Mo", "shortest_distances_Å": {"its O to the face's Mo": 2.08, "its C to the face's Mo": 2.26}, "its_most_stretched_bond": "C–O, by 18%", "bader_charge_of_the_bound_molecule_e": -1.02, "binding_energy_eV": {"r²SCAN+rVV10": -2.6, "rev-vdW-DF2": -2.31, "optB88-vdW": -2.25, "spread": "0.35 eV (13%)"}, "vibrations": "calculated", "desorption": {"log10_prefactor_per_second_at_250_C": 18.7, "log10_rate_constant_per_second": {"r²SCAN+rVV10": [-12.1, -6.2, -2.2], "rev-vdW-DF2": [-8.6, -3.4, 0.1], "optB88-vdW": [-8.0, -2.9, 0.6], "spread": [4.1, 3.3, 2.8]}}}, "fastest_reaction_by_r²SCAN+rVV10_at_250_C": {"equation": "butanal → C₄H₇O* + H*, by C–H scission", "doubts": ["Some of these results are doubtful; see the notes after them."], "sort": "scission of one of its C–H bonds", "lengths_at_its_top_Å": {"C–H, parting": 1.58}, "bader_charge_of_the_gas's_atoms_at_its_end_e": -1.55, "barrier_eV": {"r²SCAN+rVV10": 0.28, "rev-vdW-DF2": 0.26, "optB88-vdW": 0.3, "spread": "0.04 eV (14%)"}, "top_eV": {"r²SCAN+rVV10": -2.32, "rev-vdW-DF2": -2.04, "optB88-vdW": -1.96, "spread": "0.36 eV (16%)"}, "reaction_energy_eV": {"r²SCAN+rVV10": -2.87, "rev-vdW-DF2": -2.55, "optB88-vdW": -2.48, "spread": "0.39 eV (14%)"}, "vibrations": "calculated", "log10_prefactor_per_second_at_250_C": 13.1, "notes_on_the_results": {"doubts": ["By r²SCAN+rVV10 at 250 °C its H could return within a second, so its rate holds only if that H is carried off."]}}, "log10_rate_of_the_fastest_reaction_per_site_per_second": {"r²SCAN+rVV10": [5.5, 5.4, 5.4], "rev-vdW-DF2": [5.5, 5.4, 5.4], "optB88-vdW": [5.5, 5.4, 5.4], "spread": [0.0, 0.0, 0.0]}}, "SiOCH": {"cell": "1.45 nm², 109 atoms before the gas, 1×1 k-points and 540 eV", "whole_molecule": {"held_by": "1 hydrogen bond between its O and the face's H", "shortest_distances_Å": {"its O to the face's H": 1.72}, "bader_charge_of_the_bound_molecule_e": 0.03, "binding_energy_eV": {"r²SCAN+rVV10": -0.84, "rev-vdW-DF2": -0.8, "optB88-vdW": -1.0, "HSE06-D3(BJ)": -0.9, "ωB97M-V": -0.87, "spread": "0.20 eV (24%)"}, "vibrations": "calculated", "desorption": {"log10_prefactor_per_second_at_250_C": 17.4, "log10_rate_constant_per_second": {"r²SCAN+rVV10": [8.7, 10.3, 11.5], "rev-vdW-DF2": [9.2, 10.8, 11.8], "optB88-vdW": [6.7, 8.8, 10.1], "HSE06-D3(BJ)": [8.0, 9.8, 11.0], "ωB97M-V": [8.3, 10.1, 11.2], "spread": [2.5, 2.0, 1.7]}}}, "fastest_reaction_by_r²SCAN+rVV10_at_250_C": {"equation": "O–H* + butanal → O–(butanal·H)*", "sort": "addition of the face's O–H across its C=O bond", "lengths_at_its_top_Å": {"O–H, parting": 1.73, "H–O, forming": 1.01, "C–O, forming": 2.22}, "bader_charge_of_the_gas's_atoms_at_its_end_e": 0.02, "barrier_eV": {"r²SCAN+rVV10": 1.69, "rev-vdW-DF2": 1.59, "optB88-vdW": 1.61, "HSE06-D3(BJ)": 1.81, "ωB97M-V": 1.83, "spread": "0.24 eV (14%)"}, "top_eV": {"r²SCAN+rVV10": 0.85, "rev-vdW-DF2": 0.79, "optB88-vdW": 0.6, "HSE06-D3(BJ)": 0.91, "ωB97M-V": 0.96, "spread": "0.36 eV (42%)"}, "reaction_energy_eV": {"r²SCAN+rVV10": -0.83, "rev-vdW-DF2": -0.73, "optB88-vdW": -0.87, "HSE06-D3(BJ)": -0.9, "ωB97M-V": -0.85, "spread": "0.17 eV (20%)"}, "vibrations": "calculated", "log10_prefactor_per_second_at_250_C": 12.2}, "log10_rate_of_the_fastest_reaction_per_site_per_second": {"r²SCAN+rVV10": [-11.2, -9.1, -8.0], "rev-vdW-DF2": [-10.6, -8.6, -8.6], "optB88-vdW": [-8.3, -6.9, -7.5], "HSE06-D3(BJ)": [-12.0, -9.7, -8.2], "ωB97M-V": [-12.6, -10.2, -8.6], "spread": [4.3, 3.3, 1.1]}, "other_reactions": [{"equation": "butanal → C₄H₈O(CH₃)*, with what it took from the face in brackets", "r²SCAN+rVV10": {"reaction_energy_eV": -1.7}}]}}, "inhibitor_layers": {"Mo(110)": {"form": "a layer of C₄H₇O from butanal, held by O–Mo and C–Mo bonds (butanal → C₄H₇O* + ½ H₂)", "molecules_in_the_cell": 9, "molecules_per_nm2": 5.9, "height_Å": 5.9, "bonds_to_the_face": {"C–Mo": {"for_each_molecule": 2.0, "mean_Å": 2.39}, "O–Mo": {"for_each_molecule": 2.4, "mean_Å": 2.19}}, "share_of_the_face_hidden_from_above": 1.0, "widest_opening_from_above_Å": 0.3, "widest_opening_with_one_missing_Å": 0.4, "energy_of_adding_the_first_eV": {"r²SCAN+rVV10": -2.38, "rev-vdW-DF2": -2.19, "optB88-vdW": -2.13, "spread": "0.25 eV (11%)"}, "loss_by_H₂": {"equation": "C₄H₇O* + H₂ → butanal + H*", "doubts": ["Some of these results are doubtful; see the notes after them."], "top_eV": {"r²SCAN+rVV10": 0.79, "rev-vdW-DF2": 0.88, "optB88-vdW": 0.77, "spread": "0.11 eV (14%)"}, "reaction_energy_with_the_by_product_in_the_gas_eV": {"r²SCAN+rVV10": 0.95, "rev-vdW-DF2": 0.86, "optB88-vdW": 1.01, "spread": "0.15 eV (16%)"}, "vibrations": "calculated", "log10_rate_per_molecule_per_second": {"r²SCAN+rVV10": [-5.8, -3.7, -2.4], "rev-vdW-DF2": [-6.8, -4.6, -3.1], "optB88-vdW": [-5.5, -3.6, -2.2], "spread": [1.3, 1.0, 0.9]}, "notes_on_the_results": {"doubts": ["Its saddle is very loose, or another motion's.", "This is of H₂'s binding. No bound state of the whole molecule was found.", "The layer is crowded, in that its weakest molecule gains 1.8 eV less than a lone one in r²SCAN+rVV10. Any one molecule's loss can relieve that, so a fast loss may only thin the layer."]}}}, "SiOCH": {"no_layer": "No layer was built, since by r²SCAN+rVV10 the whole molecule leaves within a second even at 100 °C, and no reaction that was found would leave a lasting product within an hour at 1 kPa and up to 400 °C."}}, "precursor_on_a_full_layer": {"Mo(110)": {"cell": "1.54 nm², with 196 atoms in the slab and its layer, 2×2 k-points and a cutoff of 540 eV", "whole_molecule": {"held_by": "no bond or hydrogen bond, going by distances", "shortest_distances_Å": {"its C to an inhibitor's H": 2.61}, "height_of_its_Ru_above_the_undisturbed_layer's_highest_heavy_atom_Å": 3.2, "bader_charge_of_the_bound_molecule_e": 0.0, "binding_energy_eV": {"r²SCAN+rVV10": -0.61, "rev-vdW-DF2": -0.54, "optB88-vdW": -0.78, "spread": "0.24 eV (39%)"}, "vibrations": "estimated", "desorption": {"log10_rate_constant_per_second": {"r²SCAN+rVV10": [12.2, "at once", "at once"], "rev-vdW-DF2": ["at once", "at once", "at once"], "optB88-vdW": [10.3, 11.8, 12.9]}}}, "fastest_reaction_by_r²SCAN+rVV10_at_250_C": {"equation": "Ru(EtCp)₂ → C₁₄H₁₇Ru* + H*, by C–H scission", "doubts": ["Its way in between the inhibitors wasn't followed all the way from the gas, and may have a higher point.", "Some of these results are doubtful; see the notes after them."], "sort": "scission of one of its C–H bonds", "lengths_at_its_top_Å": {"C–H, parting": 1.61}, "barrier_eV": {"r²SCAN+rVV10": 2.92, "rev-vdW-DF2": 3.2, "optB88-vdW": 3.22, "spread": "0.30 eV (10%)"}, "reaction_energy_eV": {"r²SCAN+rVV10": 1.64, "rev-vdW-DF2": 2.11, "optB88-vdW": 1.86, "spread": "0.47 eV (29%)"}, "vibrations": "estimated", "log10_prefactor_per_second_at_250_C": 12.0, "notes_on_the_results": {"doubts": ["By r²SCAN+rVV10 at 250 °C its H could return within a second, so its rate holds only if that H is carried off.", "The search moved inhibitors by up to 1.6 Å across the face, and the energies include that. No barrier to those moves was calculated, so the layer may block more than this shows."]}}, "log10_rate_of_the_fastest_reaction_per_site_per_second": {"r²SCAN+rVV10": [-28.0, -23.1, -19.8], "rev-vdW-DF2": [-32.3, -26.6, -22.7], "optB88-vdW": [-29.6, -24.4, -20.9], "spread": [4.3, 3.5, 2.9]}}}, "precursor_on_a_layer_with_one_molecule_missing": {"Mo(110)": {"cell": "1.54 nm², with 184 atoms in the slab and its layer, 2×2 k-points and a cutoff of 540 eV", "whole_molecule": {"held_by": "no bond or hydrogen bond, going by distances", "shortest_distances_Å": {"its H to an inhibitor's H": 2.15}, "height_of_its_Ru_above_the_undisturbed_layer's_highest_heavy_atom_Å": 1.8, "bader_charge_of_the_bound_molecule_e": 0.01, "binding_energy_eV": {"r²SCAN+rVV10": -0.7, "rev-vdW-DF2": -0.61, "optB88-vdW": -0.91, "spread": "0.30 eV (43%)"}, "vibrations": "estimated", "desorption": {"log10_prefactor_per_second_at_250_C": 18.2, "log10_rate_constant_per_second": {"r²SCAN+rVV10": [11.2, 12.6, "at once"], "rev-vdW-DF2": [12.3, "at once", "at once"], "optB88-vdW": [8.8, 10.6, 11.8], "spread": [3.5, null, null]}}}, "fastest_reaction_by_r²SCAN+rVV10_at_250_C": {"equation": "Ru(EtCp)₂ → C₁₄H₁₇Ru* + H*, by C–H scission", "doubts": ["Some of these results are doubtful; see the notes after them."], "sort": "scission of one of its C–H bonds", "lengths_at_its_top_Å": {"C–H, parting": 1.66}, "barrier_eV": {"r²SCAN+rVV10": 1.95, "rev-vdW-DF2": 2.06, "optB88-vdW": 2.08, "spread": "0.13 eV (7%)"}, "reaction_energy_eV": {"r²SCAN+rVV10": 0.45, "rev-vdW-DF2": 0.72, "optB88-vdW": 0.48, "spread": "0.27 eV (60%)"}, "vibrations": "estimated", "log10_prefactor_per_second_at_250_C": 12.5, "notes_on_the_results": {"doubts": ["By r²SCAN+rVV10 at 250 °C its H could return within a second, so its rate holds only if that H is carried off."]}}, "log10_rate_of_the_fastest_reaction_per_site_per_second": {"r²SCAN+rVV10": [-14.8, -12.3, -10.6], "rev-vdW-DF2": [-17.3, -14.3, -12.3], "optB88-vdW": [-14.0, -11.7, -10.1], "spread": [3.3, 2.6, 2.2]}}}, "comparison": {"about": "These are calculated steps on ideal slabs, and no forecast of whether or where a film grows, even where the methods agree. A rule that we built on such steps called 22 of 50 published cases of selective deposition rightly (44%), where always saying “no selectivity” gets 25. What follows comes from the same states as the rates above. The precursor's uptake is how often an empty site gains it for at least a second. Where the bound molecule stays that long, every collision is assumed to count, less any that a calculated saddle before that state turns back. Otherwise it's the collisions times the chance of its likeliest reaction that leaves its central atom there. It has a range where a product can fall back or carry that atom off, or where the whole molecule, if it ignored its neighbours, would fill most sites but leaves within a second, as the further step that uses that state up takes a second or no time. Where r²SCAN+rVV10 has a by-product leave within that second, its calculated exit is the further step, and gives no range. By our own criterion the inhibitor stays where a lone molecule takes the layer's form within 100 s at 100 Pa, and then can't return to the gas within a second. A form that loses an H to a metal, or an acidic one to a bare metallic nitride's N or a metal's adsorbed O (whose hop to the metal is assumed), stays instead unless it's over 0.2 eV uphill in free energy, with that H adsorbed or gone as H₂ at 0.1 Pa, and always where we lack the H's energy. The layer is then taken to be complete, unless heat removes one of its molecules, or takes one over the top of a scission on a metal (other than a β hydrogen's), within a second, which may only thin it, and the precursor then has no rate. Nor has it where a form that wouldn't last crosses such a top, or loses one of two fragments other than H, sooner than it returns to the gas. Otherwise, where no form stays the surface is taken to be clean, though a few molecules may still break there, and where only another form does, whose layer wasn't calculated, the precursor has no rate. A layer is full by our own cut-off on what a further molecule gains, and a missing molecule's site is as it was before the inhibitor came. Further bonds, cross-links and reactions of a molecule's leftover ligands are left out, and only a few sorts of loss were searched. A form that has given off a by-product is assumed not to return, though on a hydroxylated oxide it might, by taking a neighbouring OH's proton.", "the_inhibitor's_fate": {"Mo(110)": {"note": "These leave out its decomposition, which has no calculated rate.", "r²SCAN+rVV10": ["stays unless it decomposes", "stays unless it decomposes", "stays but may not fill its layer"], "rev-vdW-DF2": ["stays but may not fill its layer", "stays but may not fill its layer", "stays but may not fill its layer"], "optB88-vdW": ["stays unless it decomposes", "stays but may not fill its layer", "stays but may not fill its layer"]}, "SiOCH": {"r²SCAN+rVV10": ["reacts too slowly to stay", "reacts too slowly to stay", "reacts too slowly to stay"], "rev-vdW-DF2": ["reacts too slowly to stay", "reacts too slowly to stay", "reacts too slowly to stay"], "optB88-vdW": ["reacts too slowly to stay", "reacts too slowly to stay", "reacts too slowly to stay"], "HSE06-D3(BJ)": ["reacts too slowly to stay", "reacts too slowly to stay", "reacts too slowly to stay"], "ωB97M-V": ["reacts too slowly to stay", "reacts too slowly to stay", "reacts too slowly to stay"]}}, "log10_of_the_precursor's_uptake_on_Mo(110)_over_that_on_SiOCH": {"without the inhibitor": {"r²SCAN+rVV10": ["18.8 to 22.8", 18.6, 15.6], "rev-vdW-DF2": ["19.1 to 22.0", 17.8, 15.0], "optB88-vdW": ["14.4 to 18.1", 14.7, 12.4], "spread": [4.7, 3.9, 3.2]}}, "at_250_C": {"the inhibitor": "By r²SCAN+rVV10, on Mo(110) the inhibitor stays unless it decomposes, and on SiOCH it reacts too slowly to stay. On Mo(110) no rate is given for the layer's loss by heat.", "without the inhibitor": "By r²SCAN+rVV10, on Mo(110) the precursor binds by 3.4 eV and stays, and is assumed to be taken up at every collision, which is an upper limit, as any barrier on its way in is left out. On Mo(110) its bound state already has a bond far longer than in the gas, and so is partly reacted. On SiOCH the precursor is taken up by reacting (O–H* + Ru(EtCp)₂ → O–Ru(EtCp)* + EtCpH), at under 10^-10 s⁻¹. On SiOCH part of that reaction's way has no calculated top, so the rate may be too high. Its calculated uptake is at least tenfold faster on Mo(110) by all 3 methods."}}, "run_times": {"about": "Measured hours of all the calculations that this pair draws on, most of which other records share. A card is a GPU.", "programs": ["dft", "dft", "PET-MAD-S 1.6.0", "simple-dftd3 1.7"], "r²SCAN+rVV10": {"core_hours": 1580.12, "card_hours": 0.76}, "rev-vdW-DF2": {"core_hours": 228.02}, "optB88-vdW": {"core_hours": 206.09}, "HSE06-D3(BJ)": {"core_hours": 0.17, "card_hours": 0.06}, "ωB97M-V": {"core_hours": 0.41, "card_hours": 0.14}, "searches, and other runs": {"core_hours": 569.65, "card_hours": 0.21}}}